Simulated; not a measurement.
{"formula": "C5H4CoNO3P", "space_group": "P2_1/c", "property": "lattice thermal conductivity", "of": {"temperature_K": 300}, "method": {"name": "the phonons' Boltzmann equation with three-phonon, four-phonon and isotope scattering but none by spins, and wave-like tunnelling between branches, on forces from r²SCAN+rVV10", "program": "The DFT code, phono3py 4.13 and FourPhonon 1.3, with our own scripts for the force constants", "known_error": "In our tests near 300 K, some in PBEsol, crystals that were too anharmonic for this method or had imaginary modes came out at 0.3 to 4 times the measured value."}, "notes": ["An element's sites are numbered in the order in which the structure lists them.", "Wavevectors q are in the reciprocal axes of the conventional cell.", "The remaining notes are on the crystal's structure and ground state.", "Without a U, the gap in r²SCAN+rVV10 of a compound with moments on an open d shell can be several times too narrow.", "r²SCAN+rVV10 can choose the wrong magnetic order, or give one to a crystal that really has none."], "caution": "Some of these results are doubtful; see the notes after them.", "values": {"conductivity_W_per_m_K": null}, "structure": {"cell": {"a": 5.095, "b": 14.837, "c": 9.504, "beta": 118.65}, "sites": [["N", "4e", 0.2211, 0.1019, 0.1509], ["H", "4e", 0.0263, 0.5533, 0.0895], ["H", "4e", -0.0025, 0.1769, 0.2441], ["H", "4e", 0.1684, 0.6, 0.8928], ["H", "4e", 0.434, 0.0174, 0.0675], ["Co", "4e", 0.2125, 0.2031, 0.0084], ["C", "4e", 0.0763, 0.041, 0.3357], ["C", "4e", 0.0932, 0.1115, 0.2448], ["C", "4e", 0.1885, 0.5428, 0.8272], ["C", "4e", 0.3218, 0.5534, 0.7294], ["C", "4e", 0.3342, 0.0212, 0.1451], ["P", "4e", 0.4553, 0.6626, 0.7066], ["O", "4e", 0.1935, 0.7277, 0.6586], ["O", "4e", 0.2854, 0.1875, 0.6299], ["O", "4e", 0.4523, 0.1504, 0.9229]], "relaxed_in": "r²SCAN+rVV10", "starting_structure": "a measured one from the Crystallography Open Database"}, "ground_state": {"method": "r²SCAN+rVV10", "program": "dft", "energy_above_hull_meV_per_atom": 198, "magnetic_order": "ferrimagnetic", "kind_of_order_is_decided_in_this_method": false}, "notes_on_the_results": {"notes": ["The conductivity isn't settled, since the calculation gives its phonons a mean width of 13.2% of their frequencies, which is too wide for the method, whose limit is 8%. That width may be the method's error, since the crystal has stiff bonds, with phonons up to 3250 cm⁻¹, and where such bonds swing, as in a molecular ion, this method can overstate four-phonon scattering. Without four-phonon scattering, whose calculated rates are unsure once they are so high, the mean width would be 4.1%. The fitted force constants give no imaginary phonon.", "The solution itself came to 1.07 W/(m K), as a mean over directions. That and the figures below may be far off, and count as no values. In our tests, crystals that were too anharmonic mostly came out at 0.4 to 0.9 times their measured conductivities, but CuI at 4 times. The force constants were fitted to the forces in 70 randomly displaced supercells, with Born charges found by perturbation theory with PBEsol+U, on the crystal as relaxed in that, with a U of 3.32 eV on Co.", "By direction, the solution came to 1.15 W/(m K) along a, 1.21 along b and 1.35 along c, and its principal values are 0.48, 1.21 and 1.53. The lowest lies 24° from the normal to b and c.", "The forces are those of the ferrimagnetic state that was calculated, at 0 K. Its spins then have less symmetry than the crystal, so the fit averages the force constants over their domains, and misses the harmonic forces by 0.4%. Heat that the spins carry is left out, and so is their scattering of phonons. That scattering would lower the lattice's part, above all where the spins are disordered. In our test at 300 K, MnF₂, MnO and MnTe, and NiO and Fe₂O₃ with a U, came out at 0.7 to 1.4 times their measured conductivities, but Cr₂O₃ at 3.4 times.", "The heat capacity is 1.78 MJ/(m³ K). In displacements as large as classical thermal motion's, the cubic forces are 13% of the harmonic ones. The strongest bonds set that figure, which says little of a loosely held atom. Over all the modes, most of which carry little heat, the phonons' widths are on average 13.2% of their frequencies, and would be 4.1% without four-phonon scattering. Four-phonon collisions make 42% of the scattering of those that carry the heat.", "Half of the heat is carried by phonons below 45 cm⁻¹, and nine tenths below 239, in a spectrum that reaches 3250 and whose widest gap runs from 1616 to 3148. Half is carried by free paths of over 2.5 nm, in modes that hold 1.5% of the heat capacity. Half is carried by phonons that are faster than 1.7 km/s, and half by those that live longer than 1.4 ps. These medians follow whichever modes still carry the heat, so more scattering can raise them. Those figures are of the mean over directions. In the worst one, half of the heat is carried by modes that hold 0.70% of the heat capacity, and the carriers' velocities have a median component that way of 1.2 km/s, and their lifetimes a median of 1.4 ps. In the best, those are 0.86%, 1.5 km/s and 1.4 ps.", "By frequency, in steps of 50 cm⁻¹ from zero, the shares of the heat are 54, 22, 7, 3, 5, 3, 0 and 1%, with 4% above 400. By branch, counted from the lowest at each wavevector, the first 6 carry 15, 21, 14, 6, 4 and 3%, and the other 174 together 37%.", "These are the 8 modes with the largest shares of the heat on this mesh of 63 wavevectors, each with its number of equivalent wavevectors, its frequency, speed and lifetime, and their joint share: branch 3 at q = (0, 1/3, 0), ×2, 24 cm⁻¹, 3.1 km/s, 6.8 ps, 7.3%; branch 2 at q = (1/7, 0, −1/3), ×2, 38 cm⁻¹, 2.5 km/s, 4.5 ps, 5.3%; branch 2 at q = (1/7, 1/3, 0), ×4, 32 cm⁻¹, 2.1 km/s, 3.9 ps, 4.7%; branch 1 at q = (1/7, 0, 0), ×2, 23 cm⁻¹, 2.2 km/s, 5.1 ps, 4.1%; branch 2 at q = (1/7, 0, 0), ×2, 23 cm⁻¹, 2.5 km/s, 2.5 ps, 2.6%; branch 3 at q = (1/7, 0, 0), ×2, 38 cm⁻¹, 3.4 km/s, 1.4 ps, 2.5%; branch 2 at q = (0, 1/3, 1/3), ×4, 31 cm⁻¹, 1.8 km/s, 2.3 ps, 2.2%; branch 2 at q = (0, 0, 1/3), ×2, 33 cm⁻¹, 2.2 km/s, 2.4 ps, 2.1%. The modes nearest Γ also stand for the longer waves that the mesh misses, so their shares, and those of the lowest frequencies, depend on the mesh. The four-phonon rates are sampled at random, so the lifetime and share of a mode that is scattered mostly that way can be far off.", "It would be 31% higher without four-phonon scattering, the same with one isotope of each element, and the same by relaxation times, which treat every collision as resisting the flow. Tunnelling between modes gives 77% of it, or 0.82 W/(m K), which is left out of the shares of the heat above. Our own correction for the longest sound waves, which phono3py's mesh samples poorly, gives 4% of the conductivity. In grains of 100 nm, whose walls scatter every phonon, it is 1.06 W/(m K), or 99% as much. That includes 0.83 W/(m K) of tunnelling, which was calculated again with the walls' scattering added to the modes' widths. Of the heat in those grains, tunnelling aside, half is carried below 48 cm⁻¹ and nine tenths below 240, and the lowest three branches carry 48%. With tunnelling, the conductivity within such a grain is 1.14 W/(m K) along a, 1.20 along b and 1.34 along c. Tunnelling isn't calculated again for the mean values without four-phonon scattering and with one isotope of each element, but is held at 0.82 W/(m K).", "By the fitted force constants, the lowest optical mode at Γ is 45 cm⁻¹, with 36% of its kinetic energy on Co, 33% on O (15% on O3) and 18% on P; and the lowest mode of the waves that double the cell, at q = (1/2, 1/2, 1/2), is 5 cm⁻¹, with 56% of its kinetic energy on C (21% on C1 and 18% on C5), 15% on H and 10% on Co. Under 40 cm⁻¹ the fit can be off by tens of cm⁻¹, and can hide a weak instability. A mode can be low because its atoms are heavy, so these shares needn't show which atom is held most loosely.", "At 300 K its phonons are strongly damped. Heat then also shifts their frequencies, which is left out, and can change the value by a third or more. The widths and the four-phonon share may be too high, and the conductivity too low, since the crystal has stiff bonds, with phonons up to 3250 cm⁻¹, and where such bonds swing, as in a molecular ion, this method can overstate four-phonon scattering. Hydrogen's zero-point motion is large, and its effect on the force constants is left out. In our test, r²SCAN gave LiH 1.5 times its measured conductivity, and NaH 3 times a pressed pellet's.", "In its harmonic spectrum, by frozen waves, a mode at Γ or on the zone's boundary is too soft, beside the calculation's noise, to be sure of its frequency or that it's real.", "The remaining notes are on the crystal's structure and ground state.", "The magnetic order is undecided, since the lowest states are too close to rank with confidence.", "The gap depends on the order: in r²SCAN+rVV10 and on the same k-points, another state, with opposed spins and no net moment, has a gap that is 0.19 eV wider."]}, "run_times": {"this_property": ["Drawing of randomly displaced supercells: 11 s on 4 vCPUs (AMD EPYC).", "r²SCAN+rVV10 single point, 74 runs (spin-polarised): from 28 s (180 atoms, 4 k-points) to 6.7 min (300 atoms, 2×2×2 k-mesh) on 16 vCPUs, summing to 2.0 h.", "PBEsol+U single point, 3 runs (60 atoms, spin-polarised): from 17 s (16 k-points) to 2.2 min (56 k-points) on 16 vCPUs, summing to 3.1 min.", "PBEsol+U search for the lowest filling of the orbitals (60 atoms, 6 k-points, spin-polarised, light settings): 14 s on 16 vCPUs (AMD EPYC).", "PBEsol+U relaxation (60 atoms, 16 k-points, spin-polarised, 11 steps): 2.5 min on 16 vCPUs (Intel Xeon).", "PBEsol+U single point with band energies, 2 runs (60 atoms, 56 k-points, spin-polarised): 1.7 min (bands at 75 k-points) and 3.4 min (bands at 30 k-points) on 16 vCPUs.", "PBEsol+U DFPT permittivity and Born charges with their ground state (60 atoms, 24 k-points, further k-points of its own for the field's response, spin-polarised): 3.2 min on 16 vCPUs (AMD EPYC).", "phono3py and FourPhonon, phonon Boltzmann transport with three-phonon scattering and randomly sampled four-phonon processes, after a fit of force constants to given forces (60 atoms, 63 three-phonon q-points): 30 min on 32 vCPUs (AMD EPYC).", "Together these used 53 vCPU-hours."]}}